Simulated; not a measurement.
{"formula": "Sr2ScPt4Si3", "space_group": "P-4m2", "property": "electric field gradients and quadrupole couplings", "method": {"name": "r²SCAN", "program": "dft", "known_error": "These runs use's own PAW data, which differ from the ground state's."}, "notes": ["The gradients are for atoms at rest. Vzz is the tensor's principal value of largest size. A coupling is the size of eQVzz/h, for the isotope's tabulated quadrupole moment Q (Stone, IAEA, INDC(NDS)-0833, 2021). A site's number counts its element's sites in the structure's order.", "Spin–orbit coupling is left out, which can move the gradients at and beside Pt. In our tests it moved some heavy elements' by next to nothing, and Bi's in Bi₂Se₃ by over half."], "caution": "Some of these results are doubtful; see the notes after them.", "structure": {"cell": {"a": 4.294, "c": 10.447}, "sites": [["Sr", "2g", 0, 0.5, 0.2596], ["Sc", "1a", 0, 0, 0], ["Pt", "1c", 0.5, 0.5, 0.5], ["Pt", "1d", 0, 0, 0.5], ["Pt", "2g", 0, 0.5, 0.8526], ["Si", "1b", 0.5, 0.5, 0], ["Si", "2g", 0, 0.5, 0.6198]], "relaxed_in": "r²SCAN", "starting_structure": "a calculated one from the Alexandria database"}, "values": {"sites": {"Sr": {"Vzz_1e21_V_per_m2": 3.91, "asymmetry": 0.12, "isotope": "87Sr", "quadrupole_coupling_size_MHz": 28.9, "highest_NQR_line_MHz": 4.81}, "Sc": {"Vzz_1e21_V_per_m2": 3.08, "asymmetry": 0.0, "isotope": "45Sc", "quadrupole_coupling_size_MHz": 16.4, "highest_NQR_line_MHz": 3.51}, "Pt1": {"Vzz_1e21_V_per_m2": 12.4, "asymmetry": 0.0, "Vzz_axis": "along c"}, "Pt2": {"Vzz_1e21_V_per_m2": 5.93, "asymmetry": 0.0, "Vzz_axis": "along c"}, "Pt3": {"Vzz_1e21_V_per_m2": 43.9, "asymmetry": 0.15, "Vzz_axis": "at right angles to c"}, "Si1": {"Vzz_1e21_V_per_m2": 1.1, "asymmetry": 0.0}, "Si2": {"Vzz_1e21_V_per_m2": -1.44, "asymmetry": 0.16}}}, "ground_state": {"method": "r²SCAN", "program": "dft", "energy_above_hull_meV_per_atom": 117, "magnetic_order": "none"}, "notes_on_the_results": {"notes": ["At Pt2, a coarser mesh of k-points changes the gradient by 6%.", "By Löwdin's projections in the DFT code, Pt1's d orbitals hold 9.01 electrons, and dxy + dx²−y² − (dxz + dyz)/2 − dz² is −0.08, with z along the axis of Vzz; Pt2's d orbitals hold 9.00 electrons, and dxy + dx²−y² − (dxz + dyz)/2 − dz² is −0.04, with z along the axis of Vzz; Pt3's d orbitals hold 9.00 electrons, and dxy + dx²−y² − (dxz + dyz)/2 − dz² is −0.03, with z along the axis of Vzz. These counts move charge from anions to cations, so they compare only between sites with like neighbours, and to about 0.03 electron. A positive imbalance makes Vzz more positive, but uneven p orbitals, which aren't counted, often outweigh it.", "The gradient at Pt1, Pt2 and Pt3 is what is left of large parts that cancel.", "At Sr, Sc, Si1 and Si2, a coarser mesh of k-points may change the gradient by up to a quarter, or by 0.04 × 10²¹ V/m² where it is small.", "We haven't compared a gradient at Pt1, Pt2 and Pt3 with measurement, so the known error doesn't cover it."]}, "run_times": {"this_property": ["r²SCAN single point with electric field gradients (10 atoms, 2,000 k-points): 86 s on 4 vCPUs (Intel Xeon).", "r²SCAN single point with electric field gradients on a coarser k-mesh as a check (10 atoms, 968 k-points): 1.9 min on 4 vCPUs (Intel Xeon).", "r²SCAN single point (10 atoms, 432 k-points): 64 s on 4 vCPUs (Intel Xeon).", "Together these used 17 vCPU-minutes."]}}